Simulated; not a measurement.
{"formula": "CsCuBr3", "space_group": "C222_1", "property": "band gap and magnetic moments under pressure", "method": {"name": "r²SCAN+rVV10, from cells of slightly less and more volume with the shape and atoms relaxed, at 0 K", "program": "dft", "known_error": "In our tests of r²SCAN on nine mostly stiff crystals without moments, the gap's dE/d ln V was on average 1.0 eV from the measured one and its dE/dP 7 meV per GPa, though a soft crystal's error per GPa can be many times that, and those tests say nothing of a magnet's slopes."}, "notes": ["The remaining notes are on the crystal's structure and ground state.", "Without a U, the gap in r²SCAN+rVV10 of a compound with moments on an open d shell can be several times too narrow.", "r²SCAN+rVV10 can choose the wrong magnetic order, or give one to a crystal that really has none."], "caution": "The crystal's structure or ground state is in some doubt; see the notes after the results.", "values": {"gap_slope_with_pressure_meV_per_GPa": -141, "gap_slope_with_log_volume_eV": 2.54, "least_direct_gap_slope_with_log_volume_eV": 2.17, "log_moment_slope_with_log_volume": 0.36, "hydrostatic_bulk_modulus_GPa": 18.0}, "structure": {"cell": {"a": 7.546, "b": 12.673, "c": 12.462}, "sites": [["Cs", "4a", -0.0185, 0, 0], ["Cs", "4b", 0, 0.3239, 0.25], ["Cu", "8c", -0.01, 0.343, 0.8772], ["Br", "4a", 0.4899, 0, 0], ["Br", "4b", 0, 0.8097, 0.25], ["Br", "8c", 0.2442, 0.4247, 0.7261], ["Br", "8c", 0.291, 0.2387, 0.4881]], "relaxed_in": "r²SCAN+rVV10", "starting_structure": "a measured one from the Crystallography Open Database"}, "ground_state": {"method": "r²SCAN+rVV10", "program": "dft", "energy_above_hull_meV_per_atom": 0, "band_gap_eV": 0.58, "magnetic_order": "antiferromagnetic"}, "notes_on_the_results": {"notes": ["With 2% less and more volume (steps of 0.02 in ln V), and the shape and atoms relaxed, in the same magnetic order, the pressure changes by +0.38 and −0.34 GPa, which is a bulk modulus of 18.0 GPa. Each 1% of volume changes a by 0.37%, b by 0.28% and c by 0.34%.", "The r²SCAN+rVV10 gap changes by −53 meV when squeezed and by +48 meV when stretched, so dE/d ln V is 2.54 eV and dE/dP is −141.0 meV per GPa.", "The least direct gap changes by −46 meV when squeezed and by +41 meV when stretched, so its dE/d ln V is 2.17 eV and its dE/dP is −120.6 meV per GPa.", "The integral of the spin density's size, which is 0.15 μB per atom, changes by −0.78% when squeezed and by +0.65% when stretched, so d ln m/d ln V is 0.36.", "The remaining notes are on the crystal's structure and ground state.", "The crystal's relaxation moved far from the starting structure."]}, "run_times": {"this_property": ["r²SCAN+rVV10 relaxation in a fixed cell, 6 runs (40 atoms, 45 k-points, spin-polarised): from 51 s (1 step) to 2.4 min (5 steps) on 16 vCPUs (AMD EPYC), summing to 9.7 min.", "r²SCAN+rVV10 single point with band energies, 3 runs (40 atoms, 45 k-points, bands at 10 k-points, spin-polarised): 52 to 55 s each on 16 vCPUs (AMD EPYC), summing to 2.7 min.", "Together these used 3.3 vCPU-hours."]}}